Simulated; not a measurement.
{"formula": "Rb2ZnGe", "space_group": "Cmcm", "property": "refractive index and optical absorption", "method": {"name": "r²SCAN by independent particles, moved to HSE06's gap, without excitons, local fields, phonons or spin–orbit coupling", "program": "dft", "known_error": "In our tests on 54 crystals with direct gaps over 1.2 eV, it missed the refractive index measured below the gap by 3% on average, while Abbe numbers were about a quarter too high, and absorption near the edge was often only half the measured."}, "notes": ["Coordinates of k are in the reciprocal axes of the conventional cell."], "structure": {"cell": {"a": 10.972, "b": 7.903, "c": 6.402}, "sites": [["Rb", "8g", 0.1667, 0.3519, 0.25], ["Zn", "4a", 0, 0, 0], ["Ge", "4c", 0, 0.7736, 0.25]], "relaxed_in": "r²SCAN", "starting_structure": "a calculated one from the Alexandria database"}, "values": {"refractive_index_at_long_wavelengths": 2.99, "electronic_permittivity": 8.95, "refractive_index_at_589_nm": 4.55, "refractive_index_at_589_nm_by_polarisation": {"along a": 3.58, "along b": 5.29, "along c": 4.64}, "birefringence_at_long_wavelengths": 0.562, "birefringence_at_589_nm": 1.709, "abbe_number": null, "onset_of_direct_absorption_at_1_per_μm_eV": 0.99, "onset_above_band_gap_eV": 0.24, "onset_of_direct_absorption_at_10_per_μm_eV": 1.75, "direct_absorption_at_589_nm_per_μm": 41, "efficiency_of_an_ideal_solar_cell_0.5_μm_thick_by_direct_absorption_percent": 19.9}, "ground_state": {"method": "r²SCAN", "program": "dft", "energy_above_hull_meV_per_atom": 0, "magnetic_order": "none"}, "notes_on_the_results": {"notes": ["Every transition is moved up by 0.07 eV, which makes the least direct gap 0.84 eV, as in HSE06. The band gap in HSE06 is 0.76 eV, and without phonons nothing is absorbed between the two.", "The transition across r²SCAN's least direct gap, at a point near k = (0, 0.04, 0), is weak: its Kane energy 2|p|²/m is 0.23 eV, as a mean over polarisations (0.69 along a, 0.00 along b and 0.00 along c). The first transition at that point whose mean Kane energy is 1 eV or more lies 0.86 eV higher.", "Some polarisation reaches 1 per μm at 0.86 eV, and at 1.64 eV all of them do, a spread of 0.78 eV. By axis, it is first reached at 0.86 eV along a, 1.27 eV along b and 1.64 eV along c.", "Up to 8 eV, the mean ε₂, smoothed by 0.1 eV, has peaks of 16 at 2.2 eV, 7.0 at 4.1 eV and 5.7 at 5.0 eV.", "Light of 589 nm lies above the direct gap, so the index there is the real part of a complex one, which we haven't tested and which can change fast with the wavelength. The mean index doesn't rise from 656 nm to 486, where it is 4.30 and 2.99, so it has no Abbe number.", "Sunlight (AM1.5G) offers 57.3 mA/cm² above the band gap of 0.76 eV, of which a film 500 nm thick on a mirror, with no reflection at its front, absorbs 46.1 by direct transitions. With only the radiative loss of a perfect absorber with that gap, a film's efficiency would be 19.9%.", "The onsets share the error of HSE06's gap. In our tests on 27 semiconductors to which it gave under 1 eV, HSE06 missed the measured gap by 0.2 eV on average.", "The remaining notes are on the crystal's structure and ground state.", "At its size, the gap in r²SCAN is typically 20 to 40% too narrow, by our tests, and can be under half the real one."]}, "run_times": {"this_property": ["HSE06 single point with band energies (8 atoms, 64 k-points, bands at 3 k-points): 13 s on 16 vCPUs (AMD EPYC).", "r²SCAN single point with independent-particle optics (8 atoms, 144 k-points, 72-point k-mesh for the optics, 92 bands, k·p interpolation between the k-points): 33 s on 4 vCPUs (AMD EPYC).", "r²SCAN single point with independent-particle optics (8 atoms, 144 k-points, 1 k-point for the optics, 14 empty bands): 14 s on 4 vCPUs (AMD EPYC).", "Together these used 6.6 vCPU-minutes."]}}